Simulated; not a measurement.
{"formula": "Ag2PbSeS", "space_group": "I4cm", "property": "Bader charges", "method": {"name": "r²SCAN+rVV10, with Bader's analysis of the density", "program": "our DFT code", "known_error": "In our tests on over 100 crystals, our DFT code's and VASP's mean charges of an element differed by 0.01 e in the median, and by about 0.3 e at most, in perchlorates, where our DFT code's match a calculation with all the electrons."}, "notes": ["A Bader charge is not an oxidation state: in a salt it's usually smaller, and in an alloy it also counts how the atoms share the space.", "Our own script averages the atoms' charges, and gives any maximum of the density on a bond between two like atoms of a non-metal or metalloid to those atoms.", "The values leave out spin–orbit coupling.", "The remaining notes are on the crystal's structure and ground state.", "The ground state's two gaps alone don't show whether spin–orbit coupling has inverted the bands.", "r²SCAN+rVV10 puts Cu's and Ag's filled d levels too high, so such a compound's gap is typically 0.6 to 1.1 eV too narrow, and can close.", "With spin–orbit coupling a gap in r²SCAN+rVV10 is usually too narrow, unless the bands are inverted, so it needn't be nearer the real one than the gap without."], "structure": {"cell": {"a": 6.151, "c": 12.676}, "sites": [["Ag", "8c", 0.1657, 0.6657, 0], ["Pb", "4a", 0, 0, 0.2048], ["Se", "4b", 0.5, 0, 0.1814], ["S", "4a", 0, 0, 0.4173]], "relaxed_in": "r²SCAN+rVV10", "starting_structure": "a calculated one from the Alexandria database"}, "values": {"mean_charges_e": {"Ag": 0.33, "Pb": 0.95, "Se": -0.8, "S": -0.81}, "mean_basin_volumes_Å3": {"Ag": 20.1, "Pb": 24.8, "Se": 30.5, "S": 24.5}}, "ground_state": {"method": "r²SCAN+rVV10", "program": "our DFT code", "energy_above_hull_meV_per_atom": 54, "magnetic_order": "none"}, "run_times": {"this_property": ["Our DFT code, r²SCAN+rVV10 single point with Bader charges (10 atoms, 144 k-points): 55 s on 4 vCPUs (Intel Xeon)."]}}